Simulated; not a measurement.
{"title": "Si₃H₈(g) → SiH(SiH₃)₂* + H*, at the two atoms of the upper terrace's last dimer (bare Si and bare Si) on otherwise H-covered Si(001)-2×1 with rebonded SB steps", "sort": "dissociative adsorption", "process": "epitaxy on Si from the vapour, or its doping, pretreatment or contamination", "equation": "Si₃H₈(g) → SiH(SiH₃)₂* + H*", "surface": "H-covered Si(001)-2×1 with rebonded SB steps: a strip of the top layer, three dimers long, that repeats every eight surface spacings. The steps cross its dimer rows, and the lower terrace's first atoms are bonded to their edges. Each dangling bond bears H, except at the reacting site. The site is the two atoms of the upper terrace's last dimer (Si and Si), which are bare. What it costs to uncover a site isn't counted. In the equation, * marks a group on the surface.", "molecules": ["trisilane"], "series": [{"series": "dissociative adsorption, as the reaction changes (crystal: Si; face: (001)-2×1 with rebonded SB steps; cover of the other sites: H; at the two atoms of the upper terrace's last dimer (bare Si and bare Si))", "what_changes": "the reaction", "here": "Si₃H₈(g) → SiH(SiH₃)₂* + H*"}, {"series": "dissociative adsorption, as the site changes (reaction: Si₃H₈(g) → SiH(SiH₃)₂* + H*; crystal: Si; face: (001)-2×1 with rebonded SB steps; cover of the other sites: H)", "what_changes": "the site", "here": "at the two atoms of the upper terrace's last dimer (bare Si and bare Si)"}, {"series": "dissociative adsorption, as the cover of the other sites changes (reaction: Si₃H₈(g) → SiH(SiH₃)₂* + H*; crystal: Si; face: (001)-2×1 with rebonded SB steps; at the two atoms of the upper terrace's last dimer (bare Si and bare Si))", "what_changes": "the cover of the other sites", "here": "H"}], "method": {"slab": "The slab has 7 atomic layers, and was built at the bulk's r²SCAN+rVV10 lattice constants. Its lowest two layers are held, as is the underside's ending of H. The top's reconstruction and cover were chosen, and weren't tested against others. For this record DFT relaxed all but the 128 held atoms of the slab's 294 (Si₂₀₄H₉₀), in a periodic cell of 15.37 by 30.75 Å at 90° (4.73 nm²) that is 27.5 Å high.", "dft": "Plane-wave PAW DFT in our DFT code, with a cutoff of 510 eV (around which the plane waves fade out), the single k-point (0.25, 0.25), Gaussian smearing of 0.02 eV and a dipole correction. Each gas is one molecule in a box, at the same cutoff. Structures were converged on r²SCAN+rVV10's own forces, to 0.03 eV/Å unless a doubt says otherwise, by our optimiser, in which a learned potential only chooses the next point. Each energy is then a single point with a search for lower electronic states, magnetic ones included. The values in HSE06-D3(BJ), rev-vdW-DF2 and RPBE are such single points on r²SCAN+rVV10's structures, and not those methods' own minima or saddles. RPBE has no dispersion term, so can put a state that dispersion binds, as it does a large adsorbed molecule, far too high.", "search": "Paths were searched with the potential PET-MAD (PET-MAD-S 1.6, learned from r²SCAN without spin), with D3(BJ) added. From 2 choices of reacting atoms it relaxed 112 poses with the bonds half made, tried to climb from 22 of them to saddles, and drove the bonds from 10 other starts, and found 6 paths, repeats included. 4 of the lowest paths were then tried in DFT. The record gives one that runs downhill from the gas if there is one, and otherwise the lowest, preferring those without side reactions. Each saddle has a negative curvature in DFT, and was followed down on both sides. A lower path, or another reaction altogether, may exist. Any barrier between the gas and the path's start wasn't searched for in DFT.", "clusters": "A value “on a cluster” is the slab's in HSE06-D3(BJ), plus the named method's less HSE06-D3(BJ)'s on H20Si12, which is cut from each structure around the reacting atoms, with H on its 12 cut bonds. A gas is its own cluster. Those runs are our DFT code's, all-electron and scalar-relativistic, with the functionals in x2c-TZVPPall with added diffuse functions, and with no counterpoise correction. CCSD(T) is on restricted Hartree–Fock orbitals, with a frozen core and frozen natural orbitals, in x2c-TZVPPall, and MP2 adds the step to x2c-QZVPPall with diffuse functions, without extrapolating. Whatever the cluster leaves out, such as most of a molecule's binding by dispersion, stays the hybrid's. As a test of the cut, the change from r²SCAN+rVV10 to HSE06-D3(BJ) in the barrier differs by 0.10 eV between cluster and slab, or 51% of that value.", "zero_point_terms": "They are harmonic, from the vibrations of 17 atoms at and around the reacting bonds, with all the others held. Each is for r²SCAN+rVV10's own states, and needn't suit a method whose value is between others."}, "known_errors": ["This sort of step missed our check against measurements. Against 3 measured activation energies of hydrides' and HCl's sticking on Si(001) and Ge(001), with zero-point terms added and the lowest of our mechanisms for each, r²SCAN+rVV10 was off by 0.33 eV on average (98% of their mean size), and too low in each. On the same structures the error was 0.26 eV (77%) in HSE06-D3(BJ), 0.21 eV (62%) in rev-vdW-DF2, 0.19 eV (57%) in RPBE. An apparent activation energy of sticking is only a rough measure of the saddle's energy from the gas.", "In 94 random steps of this kind, a second search with two to four times the tries found a path more than 0.1 eV lower, or one with no barrier, in 6, where barriers averaged 1.0 eV. Six slower ones hadn't ended, and neither search can find a mechanism that wasn't among its routes.", "On our structures, mostly of non-metals, VASP's single points repeated 133 of r²SCAN+rVV10's barriers to 0.008 eV on average (1% of their mean size), and 159 reaction energies to 0.012 eV (1%). A finer k-mesh moved such values by under 0.01 eV on average (under 1%), and by 0.17 eV at most.", "Energies are electronic ones, extrapolated to no smearing, with no zero-point, thermal or entropy terms and no spin–orbit coupling. They hold for this slab and coverage, and the slab's size wasn't varied for this case."], "reacting_bonds": {"site_and_mechanism": "SiH(SiH₃)₂ goes to a surface Si atom and H to the other", "bonds_to_form": ["Si295–Si4", "H304–Si3"], "bonds_to_break": ["Si295–H304"]}, "outcome": "One saddle was found on the path.", "values": [{"quantity": "barrier"}, {"quantity": "saddle's energy from the gas"}, {"quantity": "reverse barrier"}, {"quantity": "largest rise"}, {"quantity": "adsorption energy", "definition": "The energy of the adsorbed complex less that of the reactants apart. It's negative where the gas binds, before it reacts. Only places near the reacting sites were searched.", "eV": {"r²SCAN+rVV10": -0.45, "CCSD(T) on a cluster": -0.47, "HSE06-D3(BJ)": -0.7, "rev-vdW-DF2": -0.52, "RPBE": 0.34, "ωB97M-V on a cluster": -0.6}, "agreement": "The slab's 3 methods with dispersion agree on the sign, and span 0.25 eV, or 56% of r²SCAN+rVV10's value. RPBE, without dispersion, has the opposite sign to r²SCAN+rVV10.", "zero_point_term_to_add_eV": {"r²SCAN+rVV10": 0.0}}, {"quantity": "reaction energy", "definition": "The energy of the path's end less that of the reactants apart. It's negative where the step releases energy. The product is the minimum in which this path ends, and may not be the lowest.", "eV": {"r²SCAN+rVV10": -2.52, "CCSD(T) on a cluster": -2.54, "HSE06-D3(BJ)": -2.72, "rev-vdW-DF2": -2.35, "RPBE": -1.68, "ωB97M-V on a cluster": -2.68}, "agreement": "The slab's 3 methods with dispersion agree on the sign, and span 0.37 eV, or 15% of r²SCAN+rVV10's value. RPBE, without dispersion, has the same sign as r²SCAN+rVV10.", "zero_point_term_to_add_eV": {"r²SCAN+rVV10": 0.05}}, {"quantity": "reaction energy to the lowest product found", "definition": "The same equation's energy, to the lowest product of a separate search over sites and conformers, which a learned potential proposed and DFT relaxed. No path to that product was calculated. This case's series take this value. Its route or site, before it relaxed: SiH(SiH₃)₂ goes to a surface Si atom and H to the other. In it Si3 is bonded to Si295, Si4, Si27 and Si31; Si4 is bonded to H304, Si3, Si28 and Si32; Si295 is bonded to H305, Si296, Si300 and Si3; H304 is bonded to Si4.", "eV": {"r²SCAN+rVV10": -2.57, "HSE06-D3(BJ)": -2.77, "rev-vdW-DF2": -2.41, "RPBE": -1.75}, "agreement": "The slab's 3 methods with dispersion agree on the sign, and span 0.36 eV, or 14% of r²SCAN+rVV10's value. RPBE, without dispersion, has the same sign as r²SCAN+rVV10."}], "notes": ["HSE06-D3(BJ)'s values, and those on a cluster that build on them, are less sure, since the program warned of the adsorbed complex (dispersion reference change)."], "states": {"about": "All of these are r²SCAN+rVV10's, unless a key names another method. An atom's number is its place in the cell, and a bonded neighbour is any atom within about 1.3 times the sum of the covalent radii, which at a saddle can be a mere contact. Energies count from the surface before the step, with any arriving gas far away. An imaginary wavenumber is from DFT's curvature along a direction that the optimiser's model gave, so its size is a lower limit. Stiff vibrations are the harmonic ones above 1300 cm⁻¹, of the atoms around the reacting bonds alone. Bader's charges are left out where their basins were doubtful, and on a slab with covalent bonds between like atoms, where their signs can mislead. Löwdin's are on another scale, and are too positive by the electrons that their orbitals miss, as their mean shows. Atoms' moments are Hirshfeld's. A slab's gap and edges are those of the whole thin slab at its k-points, surface states and underside included, so they aren't the material's own. Those points omit Γ, so they can overstate even the slab's gap, and serve only to compare states. Where a molecule has no bound empty level, its LUMO is a state of its box. The dipole is the whole cell's, and is positive where its positive end is on top.", "in_order": [{"state": "the surface before the step", "is": "a minimum", "bonded_neighbours_Å": {"Si3": "Si4 2.25, Si27 2.40, Si31 2.41", "Si4": "Si3 2.25, Si32 2.42, Si28 2.43"}, "loewdin_charges_e": {"Si3": 0.1, "Si4": -0.06, "mean of all atoms": 0.04}, "moments_muB": {"cell": 0.0, "Si4": -0.17, "Si3": 0.15}, "gap_eV": {"r²SCAN+rVV10": 0.88, "HSE06-D3(BJ)": 1.2}, "band_edges_from_the_vacuum_eV": {"r²SCAN+rVV10": {"highest_filled": -4.82, "lowest_empty": -3.94}, "HSE06-D3(BJ)": {"highest_filled": -4.94, "lowest_empty": -3.75}}, "dipole_e_Å": 0.43}, {"state": "the arriving gas", "is": "a molecule of Si₃H₈", "lengths_Å": {"Si295–H304": 1.49}, "stiff_vibrations_per_cm": [2191, 2198, 2209, 2213, 2217, 2218, 2220, 2222], "bonded_neighbours_Å": {"Si295": "H305 1.49, H304 1.49, Si296 2.34, Si300 2.34", "H304": "Si295 1.49"}, "loewdin_charges_e": {"Si295": 0.24, "H304": -0.06, "mean of all atoms": 0.05}, "homo_lumo_gap_eV": {"r²SCAN+rVV10": 6.35, "HSE06-D3(BJ)": 6.88}}, {"state": "the adsorbed complex", "is": "a minimum off the path, the lowest that was found with the gas whole, which may lie at another site", "energy_eV": -0.45, "lengths_Å": {"Si295–H304": 1.49, "H305–Si3": 1.89, "Si295–Si3": 3.4}, "stiff_vibrations_per_cm": [1843, 2199, 2201, 2211, 2218, 2225, 2229, 2231], "bonded_neighbours_Å": {"Si3": "H305 1.89, Si4 2.33, Si27 2.42, Si31 2.45", "Si295": "H304 1.49, H305 1.54, Si296 2.34, Si300 2.34", "H304": "Si295 1.49", "H305": "Si295 1.54, Si3 1.89"}, "loewdin_charges_e": {"Si3": 0.22, "Si295": 0.31, "H304": -0.03, "H305": -0.1, "mean of all atoms": 0.04}, "gap_eV": {"r²SCAN+rVV10": 0.91, "HSE06-D3(BJ)": 1.26}, "dipole_e_Å": 0.77, "other_bonds_since_the_reactants": "Si3–H305 formed"}, {"state": "the path's start", "is": "a minimum", "energy_eV": -0.4, "lengths_Å": {"Si295–Si4": 3.61, "H304–Si3": 1.78, "Si295–H304": 1.56}, "stiff_vibrations_per_cm": [1769, 2181, 2210, 2223, 2223, 2233, 2234, 2255], "bonded_neighbours_Å": {"Si3": "H304 1.78, Si4 2.37, Si27 2.42, Si31 2.46", "Si4": "Si3 2.37, Si32 2.48, Si28 2.48", "Si295": "H305 1.48, H304 1.56, Si296 2.34, Si300 2.35", "H304": "Si295 1.56, Si3 1.78"}, "loewdin_charges_e": {"Si3": 0.23, "Si4": -0.21, "Si295": 0.33, "H304": -0.06, "mean of all atoms": 0.04}, "gap_eV": {"r²SCAN+rVV10": 0.98, "HSE06-D3(BJ)": 1.35}, "dipole_e_Å": 0.85}, {"state": "the saddle", "is": "a saddle", "energy_eV": -0.26, "lengths_Å": {"Si295–Si4": 2.94, "H304–Si3": 1.62, "Si295–H304": 1.7}, "angles_deg": {"H304–Si295–Si4": 78, "Si295–H304–Si3": 117}, "imaginary_wavenumber_per_cm": 95, "stiff_vibrations_per_cm": [1567, 2161, 2189, 2194, 2206, 2209, 2228, 2240], "bonded_neighbours_Å": {"Si3": "H304 1.62, Si4 2.38, Si27 2.43, Si31 2.46, Si295 2.83", "Si4": "Si3 2.38, Si28 2.47, Si32 2.48", "Si295": "H305 1.49, H304 1.70, Si296 2.33, Si300 2.37, Si3 2.83", "H304": "Si3 1.62, Si295 1.70"}, "loewdin_charges_e": {"Si3": 0.22, "Si4": -0.19, "Si295": 0.34, "H304": -0.06, "mean of all atoms": 0.04}, "gap_eV": {"r²SCAN+rVV10": 0.97, "HSE06-D3(BJ)": 1.35}, "dipole_e_Å": 0.63}, {"state": "the path's end", "is": "a minimum", "energy_eV": -2.52, "lengths_Å": {"Si295–Si4": 2.36, "H304–Si3": 1.49, "Si295–H304": 3.9}, "stiff_vibrations_per_cm": [2151, 2161, 2188, 2201, 2208, 2211, 2213, 2216], "bonded_neighbours_Å": {"Si3": "H304 1.49, Si4 2.43, Si27 2.44, Si31 2.46", "Si4": "Si295 2.36, Si3 2.43, Si28 2.44, Si32 2.46", "Si295": "H305 1.49, Si300 2.34, Si296 2.34, Si4 2.36", "H304": "Si3 1.49"}, "loewdin_charges_e": {"Si3": 0.16, "Si4": 0.03, "Si295": 0.1, "H304": -0.05, "mean of all atoms": 0.04}, "gap_eV": {"r²SCAN+rVV10": 1.41, "HSE06-D3(BJ)": 1.84}, "dipole_e_Å": 0.46}]}, "structures": {"about": "Positions in Å of the reacting groups and the atoms that hold them, with the vacuum along +z. The slab is periodic in its plane, so two bonded atoms may be printed a cell apart. The minima and saddles are r²SCAN+rVV10's.", "the path's start": "Si3 8.63 15.07 14.59; Si4 10.94 15.06 15.13; Si27 7.74 13.08 13.54; Si28 11.46 13.18 13.60; Si31 7.81 17.23 13.78; Si32 11.41 17.12 13.84; Si295 8.25 14.60 17.49; Si296 9.69 16.21 18.38; H297 9.83 17.33 17.41; H298 9.05 16.73 19.62; H299 11.00 15.62 18.73; Si300 6.18 14.34 18.58; H301 6.44 13.84 19.96; H302 5.49 15.65 18.66; H303 5.34 13.36 17.85; H304 7.74 15.15 16.12; H305 8.85 13.28 17.19", "the path's end": "Si3 8.41 15.07 14.90; Si4 10.84 15.06 14.92; Si27 7.75 13.13 13.57; Si28 11.46 13.14 13.55; Si31 7.80 17.18 13.80; Si32 11.41 17.18 13.81; Si295 11.73 14.92 17.09; Si296 13.13 16.74 17.57; H297 13.67 17.32 16.31; H298 12.37 17.80 18.28; H299 14.27 16.32 18.43; Si300 10.06 14.85 18.72; H301 10.66 14.76 20.08; H302 9.25 16.09 18.64; H303 9.16 13.68 18.53; H304 7.91 15.07 16.31; H305 12.54 13.67 17.16"}, "run_times": ["relaxations with the learned potential PET-MAD and D3(BJ) (294 atoms): 118 s on 8 vCPUs (AMD EPYC).", "search for the step's paths with the learned potential PET-MAD and D3(BJ) (305 atoms): 8,042 s on 16 vCPUs (AMD EPYC).", "r²SCAN+rVV10 relaxation in our DFT code, with the learned potential PET-MAD choosing the steps, 2 runs (294 atoms): 237 to 289 s each on 16 vCPUs (AMD EPYC).", "a run of our DFT code that needed more memory, 4 runs (294 to 305 atoms): 139 to 321 s each on 16 vCPUs (AMD EPYC).", "r²SCAN+rVV10 single point in our DFT code, with a search for lower electronic states, 11 runs (294 to 305 atoms): 371 to 1,116 s each on 32 vCPUs (AMD EPYC, AMD EPYC 9755, Intel Xeon, Intel Xeon 6975P-C).", "r²SCAN+rVV10 relaxation of a molecule in our DFT code, with the learned potential PET-MAD choosing the steps (11 atoms): 22 s on 8 vCPUs (AMD EPYC).", "r²SCAN+rVV10 single point of a molecule in our DFT code, with a search for lower electronic states (11 atoms): 31 s on 8 vCPUs (AMD EPYC).", "r²SCAN+rVV10 search for saddles and their ends in our DFT code, with the learned potential PET-MAD choosing the steps (305 atoms): 6,263 s on 32 vCPUs (Intel Xeon).", "r²SCAN+rVV10 relaxation in our DFT code, with the learned potential PET-MAD choosing the steps, 6 runs (305 atoms): 276 to 925 s each on 32 vCPUs (AMD EPYC, Intel Xeon).", "search for the lowest product with the learned potential PET-MAD and D3(BJ) (305 atoms): 1,084 s on 16 vCPUs (Intel Xeon).", "rev-vdW-DF2 single point in our DFT code, with a search for lower electronic states, 2 runs (294 to 305 atoms): 212 to 300 s each on 32 vCPUs (AMD EPYC, Intel Xeon).", "RPBE single point in our DFT code, with a search for lower electronic states (305 atoms): 802 s on 16 vCPUs (AMD EPYC 9755).", "HSE06-D3(BJ) single point in our DFT code, with a search for lower electronic states (305 atoms): 53 s on one H100.", "ωB97M-V single point in our DFT code, with a search for lower electronic states (305 atoms): 276 s on one H100.", "rev-vdW-DF2 single point of a molecule in our DFT code, with a search for lower electronic states (11 atoms): 13 s on 8 vCPUs (AMD EPYC).", "RPBE single point of a molecule in our DFT code, with a search for lower electronic states (11 atoms): 8 s on 8 vCPUs (AMD EPYC).", "HSE06-D3(BJ) single point of a molecule in our DFT code, with a search for lower electronic states (11 atoms): 28 s on 8 vCPUs (AMD EPYC).", "RPBE single point in our DFT code, with a search for lower electronic states (294 atoms): 329 s on 32 vCPUs (AMD EPYC).", "HSE06-D3(BJ) single point in our DFT code, with a search for lower electronic states (294 atoms): 73 s on one H200.", "rev-vdW-DF2 single points on 4 structures in our DFT code, with a search for lower electronic states (305 atoms): 949 s on 32 vCPUs (AMD EPYC).", "RPBE single points on 4 structures in our DFT code, with a search for lower electronic states (305 atoms): 1,544 s on 16 vCPUs (AMD EPYC).", "HSE06-D3(BJ) single points on 4 structures in our DFT code, with a search for lower electronic states (305 atoms): 232 s on one H100.", "r²SCAN+rVV10 force constants by finite differences in our DFT code, 5 runs (294 to 305 atoms): 1,697 to 7,323 s each on 16 vCPUs (AMD EPYC, Intel Xeon).", "r²SCAN+rVV10 force constants by finite differences in our DFT code (11 atoms): 328 s on 8 vCPUs (AMD EPYC).", "single points of a molecule or a capped cluster in HSE06-D3(BJ), ωB97M-V, r²SCAN+rVV10, in a triple-zeta basis, in our DFT code, 6 runs (11 to 32 atoms): 5 to 117 s each on 8 vCPUs (AMD EPYC, Intel Xeon).", "CCSD(T) of a molecule or a capped cluster in a triple-zeta basis, with MP2 in a quadruple-zeta one, in our DFT code, 5 runs (21 to 32 atoms): 79 to 988 s each on 32 vCPUs (AMD EPYC, Intel Xeon).", "CCSD(T) of a molecule or a capped cluster in a triple-zeta basis, with MP2 in a quadruple-zeta one, in our DFT code (11 atoms): 20 s on 8 vCPUs (AMD EPYC)."]}